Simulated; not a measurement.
{"formula": "CuSnSb2", "space_group": "I-42d", "property": "Mössbauer parameters", "of": {"nucleus": "119Sn"}, "method": {"name": "r²SCAN+rVV10", "program": "dft", "known_error": "In our tests its isomer shifts missed 27 measured ones by 0.12 mm/s on average, and its splittings were typically a quarter off, and too large for tin(II)."}, "notes": ["The parameters are for atoms at rest. Velocities are for the γ ray of 23.87 keV. The splitting has the sign of eQVzz, for the excited level's tabulated quadrupole moment Q of −132 mb (Stone, IAEA, INDC(NDS)-0833, 2021).", "The isomer shift is against CaSnO₃ or SnO₂, from the density at the nucleus by a straight line that is fitted to the measured shifts of 27 sites. How well it ranks similar crystals hasn't been tested.", "Spin–orbit coupling is left out, which can move the gradients at and beside Sn and Sb. In our tests it moved some heavy elements' by next to nothing, and Bi's in Bi₂Se₃ by over half."], "structure": {"cell": {"a": 6.157, "c": 12.276}, "sites": [["Cu", "4a", 0, 0, 0], ["Sn", "4b", 0, 0, 0.5], ["Sb", "8d", 0.2045, 0.25, 0.125]], "relaxed_in": "r²SCAN+rVV10", "starting_structure": "a calculated one from the Alexandria database"}, "values": {"sites": {"Sn": {"isomer_shift_mm_per_s": 2.12, "quadrupole_splitting_mm_per_s": -0.07, "Vzz_1e21_V_per_m2": 0.85, "asymmetry": 0, "Vzz_axis": "along c"}}}, "ground_state": {"method": "r²SCAN+rVV10", "program": "dft", "energy_above_hull_meV_per_atom": 91, "magnetic_order": "none"}, "notes_on_the_results": {"notes": ["By Löwdin's projections, Sn's valence shell holds 1.44 s and 2.44 p electrons, of which the p orbital along the axis of Vzz holds 0.81 electrons, and the two across it 0.81 each on average. These counts move charge from anions to cations, so they compare only between sites with like neighbours, and to about 0.03 electron. In our tests an imbalance of under 0.2 electron followed the gradient poorly. In a few test crystals an s electron was worth about +3.6 mm/s of shift, and a p electron −0.4."]}, "run_times": {"this_property": ["r²SCAN+rVV10 single point with electric field gradients, 2 runs (8 atoms): 30 s (864 k-points) and 63 s (2,025 k-points) on 16 vCPUs.", "r²SCAN+rVV10 single point (8 atoms, 392 k-points): 93 s on 4 vCPUs (Intel Xeon).", "Together these used 31 vCPU-minutes."]}}